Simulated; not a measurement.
{"formula": "Sc6RhAu5", "space_group": "Cmmm", "property": "plasma frequency and Fermi velocity", "method": {"name": "r²SCAN", "program": "The DFT code and BoltzTraP2 26.3.1", "known_error": "In our tests on 28 metals, its plasma frequencies missed the measured ones by 13% in the median and were mostly too high, most of all in the magnets Fe and FeSn, at 1.7 and 2.6 times the measured."}, "notes": ["BoltzTraP2 interpolated the bands from 2620 irreducible k-points. The sums over the Fermi surface are at 300 K, without spin–orbit coupling. The plasma frequency is Drude's, unscreened. All electrons are taken to have one mean free path λ, which isn't calculated. Correlations that make electrons heavier are left out."], "values": {"plasma_frequency_eV": 4.64, "rms_fermi_velocity_1e5_m_per_s": 5.09, "resistivity_times_mean_free_path_1e-16_ohm_m2": 12.6, "lowest_plasma_frequency_eV": 4.05, "highest_plasma_frequency_eV": 5.54, "resistivity_times_mean_free_path_along_best_axis_1e-16_ohm_m2": 9.64, "resistivity_times_mean_free_path_along_worst_axis_1e-16_ohm_m2": 15.3}, "structure": {"cell": {"a": 4.753, "b": 14.306, "c": 6.687}, "sites": [["Sc", "4k", 0, 0, 0.2472], ["Sc", "8n", 0, 0.3362, 0.2438], ["Rh", "2b", 0.5, 0, 0], ["Au", "2c", 0.5, 0, 0.5], ["Au", "4i", 0, 0.1578, 0], ["Au", "4j", 0, 0.1712, 0.5]], "relaxed_in": "r²SCAN", "starting_structure": "a calculated one from the Alexandria database"}, "ground_state": {"method": "r²SCAN", "program": "dft", "energy_above_hull_meV_per_atom": 24, "magnetic_order": "none"}, "notes_on_the_results": {"notes": ["The plasma frequency is 5.54 eV along c, 4.17 along a and 4.05 along b, with a root mean square of 4.64. On their own k-mesh, these sums have 0.60 states per eV and atom at the Fermi level.", "The resistivity times λ is 9.64 × 10⁻¹⁶ Ω m² along c, 14.6 along a and 15.3 along b, with a harmonic mean of 12.6."]}, "run_times": {"this_property": ["r²SCAN single point with band energies, 11 runs (12 atoms, 192 k-points): from 8 s (bands at 70 k-points) to 35 s (bands at 1,050 k-points) on 16 vCPUs (AMD EPYC), summing to 4.4 min.", "BoltzTraP2, band interpolation and Boltzmann transport, 5 runs (12 atoms, 10 bands): from 6 s (70 irreducible k-points) to 49 s (2,620 irreducible k-points) on 4 vCPUs (Intel Xeon), summing to 84 s.", "Together these used 77 vCPU-minutes."]}}